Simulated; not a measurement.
{"formula": "Ca2IrGe2", "space_group": "P4/mbm", "property": "Bader charges", "method": {"name": "r²SCAN, with Bader's analysis of the density", "program": "our DFT code", "known_error": "In our tests on over 100 crystals, our DFT code's and VASP's mean charges of an element differed by 0.01 e in the median, and by about 0.3 e at most, in perchlorates, where our DFT code's match a calculation with all the electrons."}, "notes": ["A Bader charge is not an oxidation state: in a salt it's usually smaller, and in an alloy it also counts how the atoms share the space.", "Our own script averages the atoms' charges, and gives any maximum of the density on a bond between two like atoms of a non-metal or metalloid to those atoms.", "Electrons between the atoms, as in an electride, count as an atom's unless the density has a maximum there.", "The values leave out spin–orbit coupling."], "caution": "The crystal's structure or ground state is in some doubt; see the notes after the results.", "values": {"mean_charges_e": {"Ca": 1.34, "Ir": -1.21, "Ge": -0.74}, "mean_basin_volumes_Å3": {"Ca": 13.5, "Ir": 28.8, "Ge": 22.8}}, "structure": {"cell": {"a": 6.649, "c": 4.587}, "sites": [["Ca", "4g", 0.1773, 0.6773, 0], ["Ir", "2b", 0, 0, 0.5], ["Ge", "4h", 0.3645, 0.8645, 0.5]], "relaxed_in": "r²SCAN", "starting_structure": "a calculated one from the Alexandria database"}, "ground_state": {"method": "r²SCAN", "program": "our DFT code", "energy_above_hull_meV_per_atom": 55, "magnetic_order": "none"}, "notes_on_the_results": {"notes": ["The remaining notes are on the crystal's structure and ground state.", "The crystal lies 55 meV per atom above another structure of this formula, one from OQMD in space group C2/m."]}, "run_times": {"this_property": ["Our DFT code, r²SCAN single point with Bader charges (10 atoms, 432 k-points): 38 s on 4 vCPUs (Intel Xeon)."]}}